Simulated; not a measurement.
{"film": "amorphous In–Ga oxide (In:Ga = 1:1)", "defect": "an oxygen vacancy", "method": "Plane-wave PAW DFT in VASP 6.6.1, with the potentials In_d, Ga_d_GW, Zn, O and H, at 450 eV, in a periodic amorphous cell of about 72 metal atoms, made self-consistent at the one k-point (¼, ¼, ¼). Each run begins with a rough one in PBEsol, which in a charged cell gives a BRMIX warning, as it starts from neutral atoms. Every run is a single point at a structure that r²SCAN relaxed in our DFT code, in a cell that a learned potential had quenched. A defect's structure is a minimum from a search about one site. It needn't be the lowest there, nor its charge the stable one. The cell has one defect for about 100 O, and a uniform background cancels any charge. Its O are matched to the perfect film's by the least movement, which also names any vacant site, and a distance from the defect is from the nearest of that site and its H. r²SCAN and LAK are meta-GGAs, and HSE06 is a screened hybrid. A shift is a core electron's binding energy, as XPS sees it, less its element's mean in the perfect cell. An initial-state shift has no hole, and is that of the depth of r²SCAN's 1s level, for the metals too. A shift with the hole comes from the cost in total energy of taking an electron from one atom's O 1s, In 3d, Ga 2p or Zn 2p shell and out of the cell, while the valence electrons relax, without spin, and the atoms and the other core electrons are held. That cost less the 1s level's depth is set against its mean over eight O, or two atoms of that metal, drawn at random from the perfect cell, and the difference is added to the initial-state shift. A defect's cell is aligned with the perfect one on the levels of the half of the atoms that lie furthest from the defect. The atoms described are any hydroxyl's O, the nearest metal to any H on metal and, where electrons are trapped, the nearby metal or pair of metals whose spheres gain most s electrons in r²SCAN. Beside an H, those must also match the metals that hold the electrons in our DFT code. If that leaves no O or no metal, the most changed one is added, which is that within 4 Å whose 1s level the defect moves most, up or down. In, Ga and Zn count as bonded to O within 2.65, 2.35 and 2.5 Å, and to H within 2.45, 2.2 and 2.25, and H to O within 1.3.", "film's_making": "The film is modelled by 8 cubic, periodic and stoichiometric cells of 180 atoms, with no surface and no hydrogen of their own. A learned potential cooled each from a melt, at 10 K/ps from 1,900 to 700 K, at no pressure. r²SCAN relaxed the cells to zero pressure, though a cube keeps a shear stress of about 1 GPa, and aged them: it put a vacancy (neutral, and +2) or a proton at each O, or a hydride beside each metal atom, relaxed, undid that and relaxed again, and kept any form that was over 0.04 eV lower with no O–O or metal–metal bond. A wider search can still find lower ones. A sputtered or ALD film isn't made so, and its structure may differ.", "known_errors": "An initial-state shift can have the wrong sign beside a defect: in our first 450 or so defects, r²SCAN's hole added 0.4 to 1.0 eV at a hydroxyl, and took 0.3 to 1.0 eV from a metal with trapped electrons, 0.2 ± 0.1 from a hydride's metal and 0.1 ± 0.2 from an O beside a vacancy. Beside a charged defect that was alone, with no free carriers, the shifts would be roughly 0.2 eV higher for each positive charge and lower for each negative one, which can be 100% of them, and that isn't added. The few drawn atoms leave the zero of the shifts with a hole unsure by about 0.04 eV, or 8% of a shift of 0.5 eV. In five defects' cells, a cutoff of 600 eV or four k-points moved r²SCAN's shifts by at most 0.01 eV, or 2% of their mean size. Between gases, such shifts were within about 5% of those of PySCF with all electrons, though each metal had only two or three gases. No larger cell was tried, and no second code has repeated a film.", "lab_check": "Against hydroxyls' measured O 1s shifts in eight crystalline hydroxides and oxyhydroxides, r²SCAN's were 14% (0.16 eV) off on average, mostly too small, which passes our bar of 25%. LAK's and HSE06's were 12% off. In amorphous InGaZnO₄, ZnGa₂O₄ and ZnAl₂O₄, seven separations of O 1s from a metal's line, less the same in that metal's own oxide, were 92% (0.23 eV) off in r²SCAN, which misses that bar, though the sources themselves scatter by 0.1 to 0.3 eV. The shifts of metal–metal bonds in GaSe and InSe had the right sign and were 33% too small, but are too few for a test. No shift at a vacancy or a hydride was checked.", "series": "XPS shifts: oxygen vacancies in amorphous In–Ga oxide (In:Ga = 1:1)", "cell": {"name": "cell 1, site 78", "atoms_with_no_defect": "In36 Ga36 O108", "side_Å": 13.14, "film's_density_g/cm³": 6.02}, "charge": "0", "metals_about_the_vacant_site_in_the_perfect_film": "In3", "atoms_within_4_Å_of_the_defect_or_described_below,_by_their_numbers_in_this_cell,_xyz_in_Å": "the vacant site: 0.00 0.00 0.00; In 6: -1.32 0.76 -0.80; In 0: 1.64 0.77 -0.51; O 94: -2.19 -1.18 -0.29; In 32: -0.67 -2.45 0.36; O 92: 1.89 0.97 1.94; O 151: 0.96 -2.59 -0.88; O 84: 1.44 -1.93 1.72; O 74: 1.15 3.01 -0.06; O 130: -1.81 -0.02 -2.84; Ga 57: 1.56 -0.53 2.97; O 168: 3.26 -0.87 -0.49; Ga 45: 2.48 -2.43 0.13; O 152: -1.58 2.62 -1.69; O 120: -1.25 3.06 1.18; In 35: 0.63 2.84 1.97; O 86: -3.45 1.02 0.19; O 134: 2.54 1.35 -2.34; Ga 37: -3.66 -0.82 0.91", "atoms": [{"line": "O 1s of atom 151", "is": "the most changed O within 4 Å", "neighbours_(and_how_many_O_each_metal_has)": "Ga at 1.83 Å (4 O), In at 2.05 Å (5 O), In at 2.19 Å (6 O)", "from_the_defect_Å": 2.9, "in_the_perfect_film": "Ga at 1.82 Å (4 O), In at 2.08 Å (5 O), In at 2.15 Å (6 O)", "moved_from_there_Å": 0.11, "initial-state_shift_in_r²SCAN_eV": -0.19, "of_which_the_change_from_the_perfect_film_eV": 0.36, "shift_with_the_hole_eV": {"r²SCAN": -0.21, "LAK": -0.22, "HSE06": -0.22}}, {"line": "In 3d of atom 0", "is": "a metal with a share of the trapped electrons", "neighbours": "O at 2.12, 2.31, 2.34, 2.37 and 2.48 Å; nearest metal In at 2.98 Å", "from_the_defect_Å": 1.89, "in_the_perfect_film": "O at 2.06, 2.09, 2.19, 2.25, 2.29 and 2.36 Å; nearest metal Ga at 3.12 Å", "moved_from_there_Å": 0.29, "s_electrons_gained_in_r²SCAN": 0.12, "initial-state_shift_in_r²SCAN_eV": 0.48, "of_which_the_change_from_the_perfect_film_eV": 0.37, "shift_with_the_hole_eV": {"r²SCAN": -0.13, "LAK": -0.1, "HSE06": -0.16}}, {"line": "In 3d of atom 6", "is": "a metal with a share of the trapped electrons", "neighbours": "O at 2.09, 2.18, 2.24 and 2.36 Å; nearest metal In at 2.98 Å", "from_the_defect_Å": 1.72, "in_the_perfect_film": "O at 2.03, 2.06, 2.15, 2.17 and 2.21 Å; nearest metal Ga at 3.17 Å", "moved_from_there_Å": 0.39, "s_electrons_gained_in_r²SCAN": 0.08, "initial-state_shift_in_r²SCAN_eV": 0.39, "of_which_the_change_from_the_perfect_film_eV": 0.48, "shift_with_the_hole_eV": {"r²SCAN": -0.19, "LAK": -0.2, "HSE06": -0.2}}], "other_atoms_within_4_Å": {"columns": "the atom (and its neighbours), its distance from the defect in Å, its initial-state shift in r²SCAN, and the change in that from the perfect film, in eV", "rows": ["O 94 (In3Ga) 2.51 0.29 0.35", "In 32 (5 O) 2.57 -0.03 0.33", "O 92 (In2Ga2) 2.88 0.73 -0.02", "O 84 (In2Ga2, was InGa2) 2.96 0.30 0.29", "O 74 (In3Ga) 3.22 0.26 -0.13", "O 130 (In3Ga) 3.37 0.40 0.08", "Ga 57 (4 O) 3.40 0.14 0.12", "O 168 (InGa2) 3.41 0.06 -0.03", "Ga 45 (4 O) 3.48 -0.01 0.17", "O 152 (In2Ga) 3.50 -0.57 -0.13", "O 120 (In3) 3.51 -0.13 0.01", "In 35 (5 O) 3.52 0.08 0.01", "O 86 (In3Ga) 3.60 -0.01 -0.12", "O 134 (In2Ga) 3.71 -0.07 -0.08", "Ga 37 (5 O) 3.86 -0.22 0.09"]}, "initial-state_shifts_in_r²SCAN_of_the_cell's_107_O": {"mean_change_from_the_perfect_film_of_the_11_within_4_Å_eV": 0.05, "greatest_eV": {"here": 0.99, "at_the_same_sites_in_the_perfect_film": 0.97}, "number_over_+0.8_eV": {"here": 2, "at_the_same_sites_in_the_perfect_film": 2}}, "mean_seconds_for_one_hole_on_16_vCPUs,_with_the_last_two_starting_from_r²SCAN's_orbitals": {"the start in PBEsol": 323, "r²SCAN": 488, "LAK": 630, "HSE06": 3149}, "run_times": ["r²SCAN ground state, with core levels and field gradients, in VASP, 2 runs (179 to 180 atoms): 490 to 832 s each on 16 vCPUs (AMD EPYC, Intel Xeon).", "single points with a core hole in r²SCAN, then LAK, then HSE06, in VASP, 3 runs (179 atoms): 3,902 to 5,355 s each on 16 vCPUs (AMD EPYC).", "LAK ground state, with core levels and field gradients, in VASP (179 atoms): 1,130 s on 16 vCPUs (Intel Xeon).", "HSE06 ground state, with core levels and field gradients, in VASP (179 atoms): 1,876 s on 16 vCPUs (Intel Xeon)."]}